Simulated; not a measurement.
{"formula": "CsCu2NbTe4", "space_group": "Pna2_1", "property": "electric field gradients and quadrupole couplings", "method": {"name": "r²SCAN+rVV10", "program": "dft", "known_error": "In our tests on 74 crystals, 83 quadrupole couplings of various elements lay typically 10% from the measured ones, and within 25% four times in five, though small ones can be far off."}, "notes": ["The gradients are for atoms at rest. Vzz is the tensor's principal value of largest size. A coupling is the size of eQVzz/h, for the isotope's tabulated quadrupole moment Q (Stone, IAEA, INDC(NDS)-0833, 2021). A site's number counts its element's sites in the structure's order.", "Spin–orbit coupling is left out, which can move the gradients at and beside Te. In our tests it moved some heavy elements' by next to nothing, and Bi's in Bi₂Se₃ by over half.", "The remaining notes are on the crystal's structure and ground state.", "r²SCAN+rVV10 puts Cu's and Ag's filled d levels too high, so such a compound's gap is typically 0.6 to 1.1 eV too narrow, and can close."], "values": {"sites": {"Cs": {"Vzz_1e21_V_per_m2": 2.16, "asymmetry": 0.31, "isotope": "133Cs", "quadrupole_coupling_size_MHz": 0.179, "highest_NQR_line_MHz": 0.038}, "Cu1": {"Vzz_1e21_V_per_m2": -1.58, "asymmetry": 0.5, "Vzz_axis": "at 46° to its shortest bond (to Te)", "isotope": "63Cu", "quadrupole_coupling_size_MHz": 8.43, "highest_NQR_line_MHz": 4.39}, "Cu2": {"Vzz_1e21_V_per_m2": -1.64, "asymmetry": 0.07, "Vzz_axis": "at 56° to its shortest bond (to Te)", "isotope": "63Cu", "quadrupole_coupling_size_MHz": 8.75, "highest_NQR_line_MHz": 4.38}, "Nb": {"Vzz_1e21_V_per_m2": -1.76, "asymmetry": 0.12, "isotope": "93Nb", "quadrupole_coupling_size_MHz": 13.6, "highest_NQR_line_MHz": 2.26}, "Te1": {"Vzz_1e21_V_per_m2": 14.1, "asymmetry": 0.55}, "Te2": {"Vzz_1e21_V_per_m2": 14.4, "asymmetry": 0.54}, "Te3": {"Vzz_1e21_V_per_m2": 14.9, "asymmetry": 0.13}, "Te4": {"Vzz_1e21_V_per_m2": -9.06, "asymmetry": 0.11}}}, "structure": {"cell": {"a": 8.206, "b": 20.646, "c": 5.987}, "sites": [["Cs", "4a", 0.2026, 0.0617, 0], ["Cu", "4a", 0.0391, 0.7528, 0.2455], ["Cu", "4a", 0.2049, 0.3526, 0.2534], ["Nb", "4a", 0.2039, 0.3532, 0.7534], ["Te", "4a", 0.0344, 0.8562, -0.0015], ["Te", "4a", 0.0553, 0.6505, -0.0026], ["Te", "4a", 0.1915, 0.4561, 0.0084], ["Te", "4a", 0.2107, 0.2487, 0.0112]], "relaxed_in": "r²SCAN+rVV10", "starting_structure": "a calculated one from the Materials Project"}, "ground_state": {"method": "r²SCAN+rVV10", "program": "dft", "energy_above_hull_meV_per_atom": 0, "magnetic_order": "none"}, "notes_on_the_results": {"notes": ["By Löwdin's projections, Cu1's d orbitals hold 9.76 electrons, and dxy + dx²−y² − (dxz + dyz)/2 − dz² is +0.02, with z along the axis of Vzz; Cu2's d orbitals hold 9.76 electrons, and dxy + dx²−y² − (dxz + dyz)/2 − dz² is +0.02, with z along the axis of Vzz. These counts move charge from anions to cations, so they compare only between sites with like neighbours, and to about 0.03 electron. A positive imbalance makes Vzz more positive, but uneven p orbitals, which aren't counted, often outweigh it."]}, "run_times": {"this_property": ["r²SCAN+rVV10 single point with electric field gradients (32 atoms, 40 k-points): 1.9 min on 16 vCPUs (Intel Xeon).", "r²SCAN+rVV10 single point (32 atoms, 40 k-points): 2.9 min on 16 vCPUs (Intel Xeon).", "Together these used 76 vCPU-minutes."]}}